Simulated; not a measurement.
{"reaction": "Hf(SH)4 → Hf(SH)3 + SH", "what": "Loss of SH from tetrakis(sulfanyl)hafnium as a radical, in the gas", "ligands": {"SH": "sulfanyl"}, "about": "Each species is calculated as one uncharged molecule in vacuum, in its lowest form found, whatever its form in a real solid, liquid or vapour. Molecules are chosen to fill series, and some have never been made.", "series": ["Loss of SH from M(SH)4 as a radical, in the gas", "Loss of X from HfX4 as a radical, in the gas", "Loss of SH from Hf(SH)Z3 as a radical, in the gas"], "method": {"program": "The DFT code, in Gaussian basis sets, with all electrons and scalar relativity (X2C).", "structures": "Shapes, conformers and spins were searched with the learned potential OrbMol-v2. The lowest few of each spin were then relaxed in PBE0-D3(BJ), which also gave the harmonic vibrations. That used x2c-TZVPPall on C and H, and the energies' basis on other atoms.", "energies": "Single points on those structures, each with a search for lower electronic states, in x2c-TZVPPall (quadruple zeta from K on) with added diffuse functions, and with no counterpoise correction. Open shells are unrestricted, and so is a singlet where that lowers it. Each species has the spin that is lowest in ωB97M-V, which is the main method. ωB97M(2) is a double hybrid. Its second-order term can fail badly for a partly filled d shell, above all in the first row.", "CCSD(T)": "On restricted Hartree–Fock orbitals, in x2c-TZVPPall, plus MP2's change on going to x2c-QZVPPall with added diffuse functions. Hf to Hg instead have cc-pwCVTZ-PP and cc-pwCVQZ-PP, with core potentials. The valence is correlated, with any shells just under it, and the rest is frozen. It isn't extrapolated to a complete basis.", "thermal_terms": "An ideal gas at 1 bar, of rigid rotors with PBE0-D3(BJ)'s unscaled harmonic vibrations. The entropy of modes under about 100 cm⁻¹ is damped by Grimme's formula. Only one conformer counts, so entropies and free energies of floppy molecules are rough. All the methods share these terms, and the spin–orbit shift.", "charges_and_bond_orders": "Intrinsic charges and spin populations come from the DFT code's own form of intrinsic atomic orbitals, and bond orders are Wiberg–Mayer indices in similar orbitals.", "spin_orbit_coupling": "Its shift is that of self-consistent two-component PBE0, in a triple-zeta basis with spin–orbit core potentials on heavy atoms. A light degenerate radical has its first-order lowering instead, and a free F, Cl or Br atom has its hydride's shift plus that lowering (an atom's from the DFT code's built-in PBE atom)."}, "check_against_measurements": "This reaction counts as unchecked, as the check had too few cases like it. On 30 measured transition metals' bond enthalpies (nearly all to F, Cl or methyl, and none of them to Zr or Hf), ωB97M-V is off by a mean of 18 kJ/mol (4.8%), and passes the marks that were set beforehand.", "check_of_the_search": "Of 139 random reactions that were searched again, with 2.5 times the effort and other random starts, 0 of 263 species and 2 of 32 saddles came out over 4 kJ/mol lower. The largest fall in a barrier was 41 kJ/mol (13%). The reaction enthalpies moved by a mean of 0.1 kJ/mol (0.04%). That leaves out 1 whose repeat hadn't ended.", "products_less_reactants": {"enthalpy_at_298_K_kJ_per_mol": {"ωB97M-V": 397.3, "PBE0-D3(BJ)": 396.3, "r²SCAN-D4": 394.4, "ωB97M(2)": 401.3, "CCSD(T)": 396.9}, "agreement": "The 5 values agree on its sign. They span 7 kJ/mol, or 2% of ωB97M-V's.", "its_parts_kJ_per_mol": {"ωB97M-V electronic energy": 406.2, "spin–orbit shift": -2.6, "PBE0-D3(BJ) zero-point energy": -9.4, "heating to 298 K": 3.0}, "PBE0-D3(BJ)_entropy_at_298_K_J_per_mol_K": 168, "ωB97M-V_Gibbs_energy_at_1_bar_kJ_per_mol": {"298 K": 347, "500 K": 313, "700 K": 278}, "D3(BJ)_dispersion's_part_of_PBE0's_value_kJ_per_mol": 11.6}, "the_broken_bond_in_PBE0-D3(BJ)": {"ligand": "SH", "distances_Å": {"Hf–S": 2.408}, "bond_order": 1.11, "relaxed_force_constant_N_per_m": 203, "ligand's_intrinsic_charge_e": -0.26, "ligand's_Bader_charge_e": -0.55, "electronic_energy_to_part_the_unrelaxed_fragments_kJ_per_mol": 427, "their_relaxation_afterwards_kJ_per_mol": {"the rest": -23, "the ligand": 0}}, "ceilings_on_the_rate": {"method": "A rough ceiling, as no path was searched: the equilibrium constant, times the rate at which the two products would rejoin if every collision of hard spheres 5 Å across did so, and at most kT/h. A barrier to rejoining, a change of spin or the need to line up makes the real rate lower, perhaps by powers of ten. It's the forward rate alone, in the high-pressure limit, so a small molecule at a reactor's pressure can be far slower, and a surface far faster. The rates aren't checked against measurements, and an error of 10 kJ/mol changes one 8-fold at 300 °C. The methods share their entropies, whose error can be tenfold too, and isn't in the spread.", "200 °C": {"log10_of_the_rate_per_s": {"ωB97M-V": -25.2, "PBE0-D3(BJ)": -25.1, "r²SCAN-D4": -24.9, "ωB97M(2)": -25.6, "CCSD(T)": -25.1}, "spread_across_methods_in_powers_of_ten": 0.8, "in_ωB97M-V": {"set_by": "the products' parting", "ΔH_kJ_per_mol": 396, "log10_of_the_prefactor_of_exp(−ΔH/RT)_per_s": 18.6}}, "300 °C": {"log10_of_the_rate_per_s": {"ωB97M-V": -17.5, "PBE0-D3(BJ)": -17.5, "r²SCAN-D4": -17.3, "ωB97M(2)": -17.9, "CCSD(T)": -17.5}, "spread_across_methods_in_powers_of_ten": 0.6, "in_ωB97M-V": {"set_by": "the products' parting", "ΔH_kJ_per_mol": 396, "log10_of_the_prefactor_of_exp(−ΔH/RT)_per_s": 18.5}}, "400 °C": {"log10_of_the_rate_per_s": {"ωB97M-V": -12.2, "PBE0-D3(BJ)": -12.1, "r²SCAN-D4": -12.0, "ωB97M(2)": -12.5, "CCSD(T)": -12.2}, "spread_across_methods_in_powers_of_ten": 0.5, "in_ωB97M-V": {"set_by": "the products' parting", "ΔH_kJ_per_mol": 395, "log10_of_the_prefactor_of_exp(−ΔH/RT)_per_s": 18.4}}}, "species": [{"species": "Hf(SH)4", "name": "tetrakis(sulfanyl)hafnium", "formula": "H4HfS4", "spin": "singlet", "starts_relaxed": {"by the learned potential": 32, "by DFT, until clearly higher": 3}, "in_PBE0-D3(BJ)": {"bonds_to_the_centre": [{"ligand": "SH", "count": 4, "distances_Å": {"Hf–S": 2.407}, "bond_order": 1.11, "relaxed_force_constant_N_per_m": 203, "ligand's_intrinsic_charge_e": -0.26}], "angles_degrees": {"S–Hf–S": [109, 111]}, "centre's_charge_e": {"intrinsic": 1.05, "Bader": 2.21}, "dipole_moment_D": 0.0, "highest_filled_level_eV": -7.91, "orbital_gap_eV": 5.83, "zero_point_energy_kJ_per_mol": 90.7, "entropy_at_298_K_J_per_mol_K": 441, "strongest_harmonic_infrared_bands_[cm⁻¹,km/mol]": [[224, 31], [344, 91], [364, 46], [499, 32], [511, 37]], "atoms_Å": "Hf 0.000 0.000 0.000; S -1.641 1.760 0.064; H -0.666 2.626 0.411; S -0.951 -1.914 -1.108; H -1.710 -2.141 -0.015; S 1.953 0.709 -1.215; H 1.151 1.191 -2.188; S 0.640 -0.558 2.253; H 1.231 -1.677 1.785"}}, {"species": "Hf(SH)3", "name": "tris(sulfanyl)hafnium", "formula": "H3HfS3", "spin": "doublet", "⟨S²⟩_in_ωB97M-V": 0.752, "starts_relaxed": {"by the learned potential": 32, "by DFT, until clearly higher": 6}, "in_PBE0-D3(BJ)": {"bonds_to_the_centre": [{"ligand": "SH", "count": 2, "distances_Å": {"Hf–S": 2.412}, "bond_order": 1.1, "relaxed_force_constant_N_per_m": 199, "ligand's_intrinsic_charge_e": -0.3}, {"ligand": "SH", "count": 1, "distances_Å": {"Hf–S": 2.381}, "bond_order": 1.12, "relaxed_force_constant_N_per_m": 174, "ligand's_intrinsic_charge_e": -0.29}], "angles_degrees": {"S–Hf–S": [119, 120]}, "centre's_charge_e": {"intrinsic": 0.87, "Bader": 1.77}, "centre's_intrinsic_spin_population": 1.03, "dipole_moment_D": 0.83, "highest_filled_level_eV": -5.68, "orbital_gap_eV": 3.37, "zero_point_energy_kJ_per_mol": 65.2, "entropy_at_298_K_J_per_mol_K": 413, "strongest_harmonic_infrared_bands_[cm⁻¹,km/mol]": [[124, 15], [334, 18], [352, 52], [479, 75], [507, 15]], "atoms_Å": "Hf 0.000 0.000 0.000; S 1.371 1.953 0.351; H 2.375 1.152 0.762; S 0.896 -2.166 0.415; H 1.078 -2.027 -0.935; S -2.353 0.284 -0.425; H -2.129 1.609 -0.569"}}, {"species": "SH", "name": "sulfanyl radical", "formula": "HS", "smiles": "[SH]", "spin": "doublet", "⟨S²⟩_in_ωB97M-V": 0.753}], "run_times": ["search over shapes, conformers and spins, with the learned potential OrbMol-v2, 3 runs (2 to 9 atoms): 11 to 55 s each on 4 vCPUs (AMD EPYC).", "PBE0-D3(BJ) relaxations and vibrations, in the DFT code (9 atoms): 588 s on 8 vCPUs (AMD EPYC).", "single points in four functionals, with PBE0's charges and bond orders, in the DFT code (9 atoms): 97 s on 8 vCPUs (AMD EPYC).", "PBE0-D3(BJ) relaxations and vibrations, in the DFT code, 2 runs (2 to 7 atoms): 5 to 1,777 s each on 4 vCPUs (AMD EPYC).", "single points in four functionals, with PBE0's charges and bond orders, in the DFT code, 2 runs (2 to 7 atoms): 8 to 147 s each on 4 vCPUs (AMD EPYC).", "PBE0 single points without and with spin–orbit coupling, in the DFT code, 3 runs (2 to 9 atoms): 4 to 82 s each on 4 vCPUs (AMD EPYC).", "CCSD(T) in a triple-zeta basis, and MP2 in a quadruple-zeta one, in the DFT code, 2 runs (7 to 9 atoms): 90 to 193 s each on 16 vCPUs (AMD EPYC).", "CCSD(T) in a triple-zeta basis, and MP2 in a quadruple-zeta one, in the DFT code (2 atoms): 4 s on 4 vCPUs (AMD EPYC).", "PBE0-D3(BJ) single points of the two unrelaxed fragments, in the DFT code (7 atoms): 29 s on 4 vCPUs (AMD EPYC)."]}